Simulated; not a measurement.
{"formula": "C24H42Br2N2S2Si2", "space_group": "P-1", "property": "spin–orbit splittings at the band edges", "method": {"name": "r²SCAN with spin–orbit coupling", "program": "dft", "known_error": "In our tests on 11 semiconductors with no atom heavier than tellurium, r²SCAN's split-off energies were typically 5% under the measured ones (in Carrier and Wei, arXiv:cond-mat/0403409), while its gaps are usually too narrow, and its spin splittings have had only one test against measurement (Sakano et al., arXiv:1205.3005)."}, "notes": ["The bands, and so the gap, were made self-consistent with spin–orbit coupling, with no atom moved.", "The crystal has an inversion, which with time reversal keeps every level twofold, so no band's spins are split.", "Coordinates of k are in the reciprocal axes of the conventional cell.", "The remaining notes are on the crystal's structure and ground state.", "In a crystal of molecules, the gap in r²SCAN+rVV10 was typically 35 to 45% narrower than by G₀W₀ in our tests."], "values": {"r²SCAN_gap_without_the_coupling_eV": 2.77, "r²SCAN_gap_with_the_coupling_eV": 2.77, "valence_top_at": "near k = (0.31, 0.31, −0.54)", "conduction_bottom_at": "zone-boundary point k = (0, 0, 0.5)", "valence_spin_splitting_meV": 0, "valence_spin_splitting_coefficient_α_eV_Å": 0, "conduction_spin_splitting_meV": 0, "conduction_spin_splitting_coefficient_α_eV_Å": 0}, "structure": {"cell": {"a": 7.45, "b": 7.767, "c": 13.93, "alpha": 95.3, "beta": 91.71, "gamma": 118.28}, "sites": [["N", "2i", 0.1447, 0.2327, 0.3521], ["H", "2i", 0.0375, 0.1244, 0.822], ["H", "2i", 0.0121, 0.1171, 0.0639], ["H", "2i", 0.0875, 0.771, 0.1076], ["H", "2i", 0.1258, 0.4081, 0.6125], ["H", "2i", 0.0864, 0.4585, 0.0523], ["H", "2i", 0.1344, 0.2072, 0.6586], ["H", "2i", 0.1589, 0.7675, 0.2815], ["H", "2i", 0.1782, 0.3651, 0.8829], ["H", "2i", 0.1994, 0.929, 0.8154], ["H", "2i", 0.2287, 0.1973, 0.1461], ["H", "2i", 0.2591, 0.2462, 0.0248], ["H", "2i", 0.3047, 0.4505, 0.7097], ["H", "2i", 0.2802, 0.7872, 0.9542], ["H", "2i", 0.2782, 0.8514, 0.6472], ["H", "2i", 0.4048, 0.691, 0.8779], ["H", "2i", 0.39, 0.7465, 0.146], ["H", "2i", 0.4288, 0.7566, 0.6974], ["H", "2i", 0.4644, 0.6136, 0.0616], ["H", "2i", 0.4737, 0.5858, 0.1857], ["H", "2i", 0.5072, 0.9471, 0.9047], ["H", "2i", 0.4978, 1.0065, 0.7254], ["Si", "2i", 0.0145, 0.4211, 0.2206], ["C", "2i", 0.0058, 0.6595, 0.2481], ["C", "2i", 0.0323, 0.2611, 0.8427], ["C", "2i", 0.148, 0.3527, 0.6788], ["C", "2i", 0.1611, 0.3995, 0.3276], ["C", "2i", 0.1665, 0.4332, 0.1124], ["C", "2i", 0.166, 0.2376, 0.0854], ["C", "2i", 0.2399, 0.8109, 0.7999], ["C", "2i", 0.2831, 0.2663, 0.4257], ["C", "2i", 0.3637, 0.8087, 0.8892], ["C", "2i", 0.3672, 0.8579, 0.7124], ["C", "2i", 0.385, 0.6044, 0.1274], ["C", "2i", 0.4181, 0.4605, 0.4622], ["S", "2i", 0.3528, 0.6056, 0.3969], ["Br", "2i", 0.2775, 0.044, 0.4718]], "relaxed_in": "r²SCAN+rVV10", "starting_structure": "a measured one from the Crystallography Open Database"}, "ground_state": {"method": "r²SCAN+rVV10", "program": "dft", "energy_above_hull_meV_per_atom": 180, "magnetic_order": "none"}, "notes_on_the_results": {"notes": ["Without the coupling, neither edge is a threefold level that lies clear of the other bands, so no split-off energy is given."]}, "run_times": {"this_property": ["r²SCAN single point, 2 runs (74 atoms): 6 s (18 k-points) and 16 s (75 k-points) on 16 vCPUs (AMD EPYC).", "r²SCAN single point with band energies, 2 runs (74 atoms, 18 k-points): 10 s (bands at 37 k-points) and 18 s (bands at 72 k-points) on 16 vCPUs (AMD EPYC).", "r²SCAN+SOC single point with band energies (74 atoms, 18 k-points, with a search for the band edges over many further k-points): 33 s on 16 vCPUs (Intel Xeon).", "Together these used 22 vCPU-minutes."]}}